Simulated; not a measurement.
{"formula": "ZrFeRhGa", "space_group": "F-43m", "property": "magnetic moments under pressure", "method": {"name": "r²SCAN, from cells of slightly less and more volume with the shape and atoms relaxed, at 0 K", "program": "dft", "known_error": "In our tests of r²SCAN on three strongly magnetic metals, the net moment's fall with pressure was within 12% of the measured one in two of them, but three times too small in YFe₂, and in 29 crystals whose d ln m/d ln V was 1 or more, another meta-GGA found no magnetic order in half, and typically differed by a factor of two in the rest."}, "notes": ["The remaining notes are on the crystal's structure and ground state.", "r²SCAN puts the magnetic metals Cr, Fe and Co too low in energy beside many of their compounds, so one that has been made can seem unstable, most of all where that element is among its competing phases.", "r²SCAN can give a metal moments that are too large, or that the real one lacks, and can choose the wrong order."], "caution": "Some of these results are doubtful; see the notes after them.", "values": {"log_moment_slope_with_log_volume": 1.71, "hydrostatic_bulk_modulus_GPa": 150}, "structure": {"cell": {"a": 6.232}, "sites": [["Zr", "4a", 0, 0, 0], ["Fe", "4c", 0.25, 0.25, 0.25], ["Rh", "4d", 0.75, 0.75, 0.75], ["Ga", "4b", 0.5, 0.5, 0.5]], "relaxed_in": "r²SCAN", "starting_structure": "a calculated one from the Open Quantum Materials Database"}, "ground_state": {"method": "r²SCAN", "program": "dft", "energy_above_hull_meV_per_atom": 162, "magnetic_order": "antiferromagnetic"}, "notes_on_the_results": {"notes": ["With 2% less and more volume (steps of 0.02 in ln V), and the shape and atoms relaxed, in the same magnetic order, the pressure changes by +3.10 and −2.90 GPa, which is a bulk modulus of 150 GPa.", "The integral of the spin density's size, which is 0.76 μB per atom, changes by −3.72% when squeezed and by +3.12% when stretched, so d ln m/d ln V is 1.71.", "Its elastic constants didn't settle whether the structure is mechanically stable, and these results are for it with its symmetry kept.", "The remaining notes are on the crystal's structure and ground state.", "In its magnetic order, a distortion strains the crystal by up to 1.3%, which is averaged out in the structure that is given."]}, "run_times": {"this_property": ["r²SCAN relaxation in a fixed cell, 7 runs (8 atoms, 720 k-points, spin-polarised, 1 step): 34 to 74 s each on 16 vCPUs (AMD EPYC), summing to 6.2 min."]}}